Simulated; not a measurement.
{"formula": "Ga4BiAs3", "space_group": "Amm2", "property": "surface energy and work function", "of": {"face": "(0 1 0)", "termination": "half a plane of As, with Ga at 0.11 Å beneath it as cut"}, "method": {"name": "r²SCAN+rVV10 on a slab", "program": "dft", "known_error": "In our r²SCAN tests, work functions were 0.2 eV too low on average and up to 0.7 (37 faces of 16 crystals), and five elements' mean surface energies within 21% of measurement; compounds' are untested."}, "notes": ["The surface stress is rough: in our test on one face of a metal, it went from 0.8 to 1.9 N/m with the mesh and the thickness.", "The cut leaves half of one plane on each side, and a face that ends in a whole plane can have very different values.", "The cut breaks 4.2 Ga–As (2.53 Å) and 4.2 Ga–Bi (2.65 Å) bonds per nm², for the two new faces together.", "The slab is bare and stoichiometric. A learned potential (PET-OMat) chose its cut and starting positions, from which r²SCAN+rVV10 relaxed it. A reconstruction may have been missed, and no other thickness was tried.", "The values leave out spin–orbit coupling."], "caution": "The crystal's structure or ground state is in some doubt; see the notes after the results.", "structure": {"cell": {"a": 4.104, "b": 8.231, "c": 11.665}, "sites": [["Ga", "2a", 0, 0, 0], ["Ga", "2a", 0, 0, 0.4841], ["Ga", "4e", 0.5, 0.2371, 0.2298], ["Bi", "2b", 0.5, 0, 0.8603], ["As", "2b", 0.5, 0, 0.3599], ["As", "4d", 0, 0.2495, 0.6109]], "relaxed_in": "r²SCAN+rVV10", "starting_structure": "a calculated one from the Alexandria database", "slab": {"atoms": 24, "thickness_A": 12.3, "surface_cell": {"a": 4.1, "b": 11.66, "gamma": 90.0}}}, "values": {"surface_energy_J_per_m2": 0.76, "work_function_eV": 4.19, "tensile_surface_stress_averaged_over_directions_N_per_m": 0.8, "outer_atoms_move_out_from_slab_middle_A": {"As": 0.08}}, "ground_state": {"method": "r²SCAN+rVV10", "program": "dft", "energy_above_hull_meV_per_atom": 61, "magnetic_order": "none"}, "notes_on_the_results": {"notes": ["Another cut of this face gives 0.67 J/m², as the mean of its two sides.", "The remaining notes are on the crystal's structure and ground state.", "The ground state's bands, in r²SCAN+rVV10, touch or overlap only slightly, and that functional can close a real gap."]}, "run_times": {"this_property": ["The learned potential PET-OMat, first guess at the structure, which DFT may not use (8 atoms): 9 s on 4 vCPUs (Intel Xeon).", "The learned potential PET-OMat, screening and relaxations of candidate slabs, 3 runs (at most 112 atoms): from 41 s (1 face) to 3.1 min (13 faces) on 16 vCPUs, summing to 4.6 min.", "r²SCAN+rVV10 relaxation in a fixed cell, 5 runs (cell with vacuum): from 46 s (24 atoms, 36 k-points, 4 steps) to 92 s (32 atoms, 30 k-points, 6 steps) on 16 vCPUs (AMD EPYC), summing to 5.4 min.", "r²SCAN+rVV10 single point, 8 runs: from 22 s (8 atoms, 1,024 k-points) to 70 s (32 atoms, 56 k-points, cell with vacuum) on 16 vCPUs (AMD EPYC), summing to 6.7 min.", "r²SCAN+rVV10 single point with band energies, 2 runs (24 atoms, cell with vacuum): 65 s (64 k-points, bands at 13 k-points) and 78 s (70 k-points, bands at 21 k-points) on 16 vCPUs (AMD EPYC).", "Together these used 5.1 vCPU-hours.", "These runs were for 5 cuts of its faces together."]}}